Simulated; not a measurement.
{"formula": "LaBO3", "space_group": "P2_1/m", "property": "point defect", "of": {"defect": "Co on La's site"}, "method": {"name": "r²SCAN supercell at one k-point, searched from several starting structures in PBEsol, corrected for its size, and set against HSE06's band edges", "program": "VASP 6.6.1, with our DFT code for the band edges and the permittivity, and pydefect 0.10.1 for the correction", "known_error": "Twenty-nine levels of Ti to Cu, nearly all in tetrahedral semiconductors, were 0.2 eV from measured ones on average, but both in gaps of over 3.5 eV were 0.8 too high; formation energies were 0.5 eV off for Schottky and Frenkel pairs, nearly all in halides, and a like calculation of neutral oxygen vacancies was 0.8 eV off."}, "notes": ["Charges from +4 to −4 were calculated, in a supercell of 60 atoms whose images lie 10.0 Å apart. There, at one mean-value k-point, away from Γ, VASP relaxed 55 defect structures with PBEsol, and then, with r²SCAN, the best at each charge that the defect held. A relaxation stops, often at its first step in the second functional, once it is predicted to gain under 4 meV more in the first or 8 meV in the second, and that gain is counted. One that runs out of steps may have up to 50 meV left. The size correction (after Kumagai and Oba) uses a static permittivity of 11.9 to 17.5 by axis.", "An electron that might trap itself beside it wasn't sought. Only the nearest neighbours are listed, so longer bonds may be left out.", "The remaining notes are on the crystal's structure and ground state.", "A real form can lie above another if it is made at high pressure or temperature. DFT can also misrank two forms, as r²SCAN puts rutile above anatase, and hcp Co above bcc.", "The gap in r²SCAN is typically 20 to 30% too narrow, by our tests."], "caution": "Some of these results are doubtful; see the notes after them.", "values": {"stable_charges": null, "transition_levels": null, "formation_energy_with_fermi_level_at_valence_band_top_eV": null, "formation_energy_with_fermi_level_in_mid_gap_eV": null}, "structure": {"cell": {"a": 4.188, "b": 5.09, "c": 6.339, "beta": 107.87}, "sites": [["La", "2e", 0.12, 0.25, 0.2756], ["B", "2e", 0.4974, 0.25, 0.753], ["O", "2e", 0.8264, 0.25, 0.8836], ["O", "4f", 0.3421, 0.0173, 0.6721]], "relaxed_in": "r²SCAN", "starting_structure": "a measured one from the Crystallography Open Database"}, "ground_state": {"method": "r²SCAN", "program": "our DFT code", "energy_above_hull_meV_per_atom": 16, "magnetic_order": "none"}, "notes_on_the_results": {"notes": ["The band edges are HSE06's, by our DFT code, 6.3 eV apart. Aligned by the mean electrostatic potential, HSE06's valence-band top lies 0.76 eV below r²SCAN's, and its conduction-band bottom 0.71 eV above r²SCAN's, whose gap is 4.78 eV with the supercell's settings. Unless it is said below, a deep level stays put while those edges move, so its depth changes by that edge's shift.", "The defect's levels aren't settled, since at a charge of −4 the whole cell rearranged. Started from the same rearrangement, the perfect supercell gains nothing that matters in PBEsol, so the rearrangement is the defect's own, and reaches too far for this cell.", "The study goes on without counting those runs of the defect, so none of the numbers below is settled. As the Fermi level rises through the gap, the defect's charge goes from +3 to +1, then 0, then −1, then −2, then −3, then −4. (+3/+1) lies 0.20 eV above the valence-band top and 6.05 eV below the conduction-band bottom. It takes more than one electron at once (negative U), and there the charge +2 lies 0.11 eV higher. (+1/0) lies 1.00 eV above the valence-band top and 5.25 eV below the conduction-band bottom. (0/−1) lies 1.79 eV above the valence-band top and 4.47 eV below the conduction-band bottom. (−1/−2) lies 4.06 eV above the valence-band top and 2.20 eV below the conduction-band bottom. (−2/−3) lies 5.24 eV above the valence-band top and 1.01 eV below the conduction-band bottom. (−3/−4) lies 5.64 eV above the valence-band top and 0.61 eV below the conduction-band bottom. But one of the defect's orbitals is on the border between those that move with their band edge and those that don't, which leaves its donor level (between 5.25 and 5.71 eV below the conduction-band bottom) and its level (+3/+1) unsettled.", "At a charge of 0, with four unpaired electrons and 80% of the atoms' spin on one Co, it has 5 O at 1.89 to 2.35 Å, where La had 9 O at 2.41 to 2.77 Å (of which 4 O are now 3.11 to 3.60 Å away), and lies 0.4 Å off the site, and 2 O atoms have moved 0.8 to 1.0 Å towards the defect's site. At a charge of −1, with three unpaired electrons and 92% of the atoms' spin on one Co, it has 5 O at 2.02 to 2.28 Å, where La had 9 O at 2.41 to 2.77 Å (of which 4 O are now 2.94 to 3.80 Å away), and lies 0.8 Å off the site. At a charge of +1, with five unpaired electrons and 64% of the atoms' spin on one Co, it has 5 O at 1.85 to 2.31 Å, where La had 9 O at 2.41 to 2.77 Å (of which 4 O are now 3.12 to 3.90 Å away), and lies 0.9 Å off the site, and 2 O atoms have moved 1.0 Å off their sites. At a charge of −2, with two unpaired electrons and 95% of the atoms' spin on one Co, it has 3 O at 1.91 to 2.02 Å, where La had 9 O at 2.41 to 2.77 Å (of which 6 O are now 3.24 to 3.93 Å away), and lies 1.2 Å off the site. At a charge of −3, with one unpaired electron and 85% of the atoms' spin on one Co, it has 3 O at 1.90 to 2.07 Å and 1 B at 2.06 Å, where La had 9 O at 2.41 to 2.77 Å (of which 6 O are now 3.42 to 4.27 Å away), and lies 1.6 Å off the site.", "Formation energy, not settled: 1.57 eV with the Fermi level in mid-gap (1.51 eV at the valence-band top and −5.37 eV at the conduction-band bottom), under the conditions of growth that favour the defect most, with chemical potentials, counted from the elements at 0 K, of −1.72 eV for Co and −8.38 eV for La, in equilibrium with O₂ gas at 1000 K and 1 bar, solid Co₃O₄ from the Materials Project and solid La₂B₄O₉ from the Materials Project. Where the energy is below zero, the defect would form until it had moved the Fermi level.", "At a charge of −2 the defect can capture a hole from the valence-band top, which frees 4.06 eV. Its luminescence isn't settled, since its levels aren't, so these numbers are only for information. The atoms then move, by 11.5 amu^½ Å in mass-weighted distance, and give 1.42 eV to phonons, so the emission peaks at 2.63 eV. Of that relaxation, 0.46 eV is the correction for the cell's size, mostly for the ions' polarisation beyond it. The motion and its forces are only those within the cell. By the forces that set off that motion, the phonons' mean energy is 62 meV, and so the Huang–Rhys factor is 23. That makes the band 0.70 eV wide at half its height in the cold, and 0.77 eV at 300 K. The two states' parabolas cross 1.2 eV up, which is the classical barrier to capture without light. Any error in HSE06's gap passes into these energies.", "At a charge of −4 at least one starting structure didn't settle, or rearranged the whole cell, and is left out. Where Co has a partly filled d or f shell, its levels are less sure, since r²SCAN misplaces such a shell. The spin isn't settled, since with two unpaired electrons the charge of −4 lies only about 0.13 eV higher than with none. Much of the conduction-band bottom lies on La, whose 4f levels r²SCAN misplaces, so the defect's levels are less sure than usual. That near the valence-band top, and at so high a charge, (+3/+1) may not lie in the gap at all, given the error of the correction for the cell's size.", "The remaining notes are on the crystal's structure and ground state.", "The crystal lies 16 meV per atom above another structure of this formula, a measured one (COD 2208746) in space group Pnma."]}, "run_times": {"this_property": ["Our DFT code, r²SCAN single point (10 atoms, 72 k-points): 7 s on 4 vCPUs (AMD EPYC).", "Our DFT code, HSE06 single point with band energies (10 atoms, 40 k-points, bands at 3 k-points): 35 s on 16 vCPUs (AMD EPYC).", "Our DFT code, r²SCAN single point with band energies (10 atoms, 144 k-points, bands at 4 k-points): 9 s on 4 vCPUs (AMD EPYC).", "Our DFT code, r²SCAN DFPT Γ-point phonons, permittivity and Born charges with their ground state (10 atoms, 72 k-points, further k-points of its own for the field's response): 13 s on 16 vCPUs (AMD EPYC).", "pydefect, finite-size charge corrections, 67 runs: 2 to 3 s each on 4 vCPUs, summing to 2.5 min.", "Its runs, timed or not, include those on the perfect crystal, and any on an element, but not those behind its hull of competing phases."]}}